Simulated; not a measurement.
{"formula": "ScAm6O12", "space_group": "R-3", "property": "band gap", "method": {"name": "HSE06, without phonons or spin–orbit coupling", "program": "Our DFT code, with its own PAW data", "known_error": "We have no test on such magnets, and in our tests on four magnetic dioxides of actinides HSE06 missed the measured gap by 0.3 eV on average."}, "notes": ["With americium this gap may depend on the code: in our one test, of its diiodide, VASP's was 0.4 eV narrower than our DFT code's.", "HSE06 with spin–orbit coupling isn't set up here for magnets.", "Spin–orbit coupling, which is left out, splits a partly filled f shell, and may change this gap markedly.", "The remaining notes are on the crystal's structure and ground state.", "Nearly all the compounds of Am from which the hull is built are copies of like elements' compounds, so a missing competing phase is likelier than usual.", "A partly filled 5f shell has several states in r²SCAN, and a calculation can end in one that is up to 0.1 eV per atom above the lowest, with another gap and another ranking of the magnetic orders. In our tests against measurement, r²SCAN bound trivalent americium too weakly, by about 0.8 eV for each Am atom, and tetravalent by 0.4. So it can make americium divalent where it really isn't.", "r²SCAN can give a metal moments that are too large, or that the real one lacks, and can choose the wrong order."], "caution": "The crystal's structure or ground state is in some doubt; see the notes after the results.", "values": {"band_gap_eV": 0.45, "gap_type": null, "least_direct_gap_eV": null, "band_gap_with_spin_orbit_eV": null}, "structure": {"cell": {"a": 9.988, "c": 9.441}, "sites": [["Sc", "3a", 0, 0, 0], ["Am", "18f", 0.0508, 0.2582, 0.6591], ["O", "18f", 0.0348, 0.2247, 0.4015], ["O", "18f", 0.042, 0.2058, 0.8937]], "relaxed_in": "r²SCAN", "starting_structure": "a guess, made by putting other elements into another crystal's structure, with its cell estimated from like compounds, by learned potentials and a fit to DFT's volumes"}, "ground_state": {"method": "r²SCAN", "program": "our DFT code", "energy_above_hull_meV_per_atom": 15, "band_gap_eV": 0.0, "band_gap_with_spin_orbit_eV": 0.0, "magnetic_order": "ferromagnetic"}, "notes_on_the_results": {"notes": ["By itself the majority spin has a gap of 0.45 eV, and the minority spin one of 5.25.", "The band edges were sought over the whole zone, but the least direct gap wasn't.", "HSE06's state is the lowest that our DFT code found in a search among other orbitals, spin states and valences, in the ground state's cell and magnetic order.", "It lies 2.6 meV per atom below the state that HSE06 reaches without a search, which over the whole zone has no gap, or one under 0.05 eV.", "Atoms of Am whose moments are alike in size in r²SCAN, at about 5.02 μB, have from 5.09 to 5.42 μB in it.", "Its electrons have less symmetry than the structure, which wasn't relaxed in that state.", "A distortion would probably widen the gap.", "The search can miss a lower state, and doesn't try orders of the charges or orbitals that need a larger cell.", "The gap is from a k-mesh of 64 points, and changes by under 1% on one of 216.", "The remaining notes are on the crystal's structure and ground state.", "The ground state's moments on americium are the spins alone, without the orbital moments that spin–orbit coupling brings. The real moments on americium, and their order, may be quite different, or they may vanish.", "r²SCAN puts the filled 5f levels of americium too high and the empty ones too low, which can close a gap, and then makes its magnetic order unreliable. Such salts are usually insulators, so the real crystal may well have a gap.", "Spin–orbit coupling takes the ground state's density of states at the Fermi level from 0.52 to 0.64 per eV per atom."]}, "run_times": {"this_property": ["Our DFT code, HSE06 single point (19 atoms, 4×4×4 k-mesh, spin-polarised): 94 s on 16 vCPUs (Intel Xeon).", "Our DFT code, HSE06 search for a lower state of the electrons (19 atoms, 4×4×4 k-mesh, spin-polarised): 15 min on 16 vCPUs (Intel Xeon).", "Our DFT code, HSE06 single point with a search for the band edges (19 atoms, 4×4×4 k-mesh, spin-polarised): 95 s on 16 vCPUs (Intel Xeon).", "Our DFT code, HSE06 single point with a search for the band edges, on a denser k-mesh (19 atoms, 6×6×6 k-mesh, spin-polarised): 4.4 min on 16 vCPUs (Intel Xeon).", "Our DFT code, HSE06 single point, repeated for the band edges of the state without a search (19 atoms, 4×4×4 k-mesh, spin-polarised): 3.2 min on 16 vCPUs (Intel Xeon).", "Our DFT code, HSE06 single point for the band edges of the state without a search (19 atoms, 4×4×4 k-mesh, spin-polarised): 3.3 min on 16 vCPUs (Intel Xeon).", "Together these used 7.6 vCPU-hours."]}}